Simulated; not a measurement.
{"formula": "NbNiAuAl", "space_group": "P4mm", "property": "orbital make-up of the electronic states", "method": {"name": "r²SCAN, with Löwdin's projections of the states", "program": "our DFT code", "known_error": "In our tests on 61 crystals, our DFT code and VASP agreed within 0.05 eV on a centre and 1 point on a share nine times in ten, but another choice of orbitals often changes a share by 10 to 60% of itself, and typically moves a centre by 0.1 eV, or by 0.3 for an early metal's d and 0.7 for a metal's p."}, "notes": ["Our DFT code projects the states on free atoms' orbitals, made orthogonal by Löwdin's method, and our own script averages over energy, so counts and shares are approximate.", "A shell's centre is the mean energy of the middle 80% of its filled states, over all its element's atoms, and its marks are the means around their 10% and 90% points. Its count includes its share of the bonds, so a formally empty shell has one too.", "Energies are from the Fermi level, and states are counted down to −12 eV, or −17 for Nb 4d and Al 3p. A shell may have gaps between its marks, so its centre is a mean and needn't be a level. Weight in a distant band can pull a mark far out, and the centre too.", "Densities of states are of both spins, and are converged to about 5%, except beside narrow peaks and in dips. Those at the Fermi level are averaged over about 0.1 eV, so beside a steep edge they take in its tail.", "The rest of the states lies in shells that aren't named, such as most elements' outer s, or in no orbital, as between the atoms. Most metals' empty p shells aren't projected on, so their neighbours' counts and shares take in part of that weight.", "These states are calculated without spin–orbit coupling, which would split Au 5d."], "values": {"filled_shells": {"Nb 4d": {"electrons_per_atom": 4.3, "centre_eV": -2.26, "lower_mark_eV": -5.3, "upper_mark_eV": -0.4}, "Ni 3d": {"electrons_per_atom": 8.9, "centre_eV": -2.41, "lower_mark_eV": -3.7, "upper_mark_eV": -0.9}, "Au 5d": {"electrons_per_atom": 9.6, "centre_eV": -5.61, "lower_mark_eV": -7.2, "upper_mark_eV": -3.6}, "Al 3p": {"electrons_per_atom": 2.5, "centre_eV": -4.66, "lower_mark_eV": -8.6, "upper_mark_eV": -1.1}}, "states_at_the_fermi_level_per_eV_per_atom": 0.76, "mean_states_per_eV_per_atom_in_ranges_from_the_fermi_level": {"−1.5 to 0 eV": 0.67, "−0.3 to 0 eV": 0.73, "0 to 0.3 eV": 0.77, "0 to 1.5 eV": 0.42}, "shares_at_the_fermi_level_percent": {"Nb 4d": 44, "Ni 3d": 28, "Al 3p": 10, "Au 5d": 5, "the rest": 13}, "states_at_the_fermi_level_per_eV_per_atom_of_its_element": {"Nb 4d": 1.35, "Ni 3d": 0.84, "Au 5d": 0.14, "Al 3p": 0.31}}, "structure": {"cell": {"a": 2.897, "c": 7.027}, "sites": [["Nb", "1a", 0, 0, 0], ["Ni", "1b", 0.5, 0.5, 0.2511], ["Au", "1b", 0.5, 0.5, 0.6956], ["Al", "1a", 0, 0, 0.4375]], "relaxed_in": "r²SCAN", "starting_structure": "a calculated one from the Alexandria database"}, "ground_state": {"method": "r²SCAN", "program": "our DFT code", "energy_above_hull_meV_per_atom": 80, "magnetic_order": "none"}, "notes_on_the_results": {"notes": ["Within 1.5 eV of the Fermi level the density of states, per eV and atom and averaged over about 0.1 eV, is highest (0.89) at −0.90 eV. Within 1.5 eV of the Fermi level it is lowest (0.22) at +1.40 eV."]}, "run_times": {"this_property": ["Our DFT code, r²SCAN single point with density of states (4 atoms, 720 k-points, 5,290-point k-mesh for the density of states): 19 s on 4 vCPUs (AMD EPYC)."]}}